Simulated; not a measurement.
{"formula": "ZrCl3", "space_group": "P6_3/mcm", "property": "relaxed structure and ground state", "method": {"name": "PBE+D3", "program": "dft", "in_general": "The crystal is relaxed with density functional theory in a plane-wave PAW code, using PBE+D3, with spin. That is PBE, a GGA functional, with the D3(BJ) correction for dispersion forces. DFT starts from a learned potential's guess (PET-MAD or PET-OMat) where that lies near the starting structure, and from the starting structure too where the guess goes far. A few collinear magnetic orders are tried wherever a moment survives, and the relaxation keeps the starting symmetry unless such an order lowers it. All this is at 0 K, for perfectly ordered crystals, without zero-point energy, spin–orbit coupling or a Hubbard U.", "caveats": ["This is the usual hexagonal ZrCl₃. We have no sound measured structure of a monoclinic one."]}, "structure": {"cell": {"a": 6.354, "c": 6.008}, "sites": [["Zr", "2b", 0, 0, 0], ["Cl", "6g", 0.3232, 0, 0.25]], "relaxed_in": "PBE+D3", "starting_structure": "a calculated one from the Materials Project", "before_relaxation": {"space_group": "P6_3/mcm", "cell": {"a": 6.536, "c": 6.049}, "sites": [["Zr", "2b", 0, 0, 0], ["Cl", "6g", 0.3141, 0, 0.25]]}}, "values": {"volume_Å3_per_atom": 26.26, "density_g_per_cm3": 3.12, "formation_energy_eV_per_atom": -1.876, "band_gap_eV": 0.0, "magnetic_order": "none"}, "notes_on_the_results": {"notes": ["Relaxed ZrCl₃: space group P6_3/mcm, 8 atoms in the primitive cell, 26.26 Å³ per atom, 3.12 g/cm³", "Neighbours: Zr has 6 Cl at 2.54 Å and 2 Zr at 3.00 Å [ZrCl₆ octahedron]. Cl has 2 Zr at 2.54 Å (72° apart).", "The strongest bonds, judged by their lengths, form chains, and the shortest contact between those is Cl–Cl at 3.73 Å.", "Formation energy: −1.876 eV per atom, from hcp Zr (space group P6_3/mmc) and Cl₂ molecules.", "Magnetism: no moments. Weak ones appear on a coarse mesh of k-points, but not on the finest.", "Band gap (PBE+D3): none, so it is a metal. The density of states at the Fermi level, averaged over about 0.1 eV, is 0.33 per eV per atom."]}, "run_times": {"this_calculation": ["PBE+D3 single point, 14 runs: from 2 s (8 atoms, 5×5×5 k-mesh, light settings) to 11 s (16 atoms, 108 k-points, spin-polarised, light settings) on 4 vCPUs (AMD EPYC), summing to 66 s.", "PBE+D3 relaxation (8 atoms, 6×6×6 k-mesh, spin-polarised, 6 steps): 11 s on 4 vCPUs (AMD EPYC).", "PBE+D3 relaxation, 2 runs (8 atoms, 8×8×8 k-mesh, spin-polarised, 5 steps): 13 to 17 s each on 16 vCPUs (AMD EPYC).", "PBE+D3 single point with band energies, 2 runs (8 atoms, 252 k-points): 4 s (bands at 11 k-points) and 7 s (bands at 120 k-points) on 4 vCPUs (AMD EPYC).", "PBE+D3 single point with band energies (8 atoms, 252 k-points, bands at 288 k-points): 14 s on 16 vCPUs (Intel Xeon).", "s-dftd3, D3 dispersion energies at several volumes (8 atoms): 1 s on 4 vCPUs (AMD EPYC).", "Together these used 18 vCPU-minutes."]}}